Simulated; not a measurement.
{"formula": "MgRh", "space_group": "Pm-3m", "property": "surface energy and work function", "of": {"face": "(1 1 1)", "terminations": ["Mg, with Rh at 0.89 Å beneath it as cut", "Rh, with Mg at 0.89 Å beneath it as cut"]}, "method": {"name": "r²SCAN on a slab", "program": "dft", "known_error": "In our r²SCAN tests, work functions were 0.2 eV too low on average and up to 0.7 (37 faces of 16 crystals), and five elements' mean surface energies within 21% of measurement; compounds' are untested."}, "notes": ["The surface stress is rough: in our test on one face of a metal, it went from 0.8 to 1.9 N/m with the mesh and the thickness.", "The cut breaks 36.3 Mg–Rh (2.68 Å), 18.1 Mg–Mg (3.09 Å) and 18.1 Rh–Rh (3.09 Å) bonds per nm², for the two new faces together.", "The slab's two sides differ, so its energy and stress are their means, and any pair of numbers is in the order of the terminations.", "The slab is bare and stoichiometric. A learned potential (PET-OMat) chose its cut and starting positions, from which r²SCAN relaxed it, with its middle held. A reconstruction may have been missed, and no other thickness was tried."], "structure": {"cell": {"a": 3.09}, "sites": [["Mg", "1a", 0, 0, 0], ["Rh", "1b", 0.5, 0.5, 0.5]], "relaxed_in": "r²SCAN", "starting_structure": "a measured one from the Crystallography Open Database", "slab": {"atoms": 18, "thickness_A": 16.1, "surface_cell": {"a": 4.37, "b": 4.37, "gamma": 60.0}}}, "values": {"mean_surface_energy_J_per_m2": 2.08, "work_function_eV": [3.57, 4.37], "mean_tensile_surface_stress_averaged_over_directions_N_per_m": 1.3, "outer_atoms_move_out_from_slab_middle_A": [{"Mg": -0.03}, {"Rh": -0.2}]}, "ground_state": {"method": "r²SCAN", "program": "dft", "energy_above_hull_meV_per_atom": 0, "magnetic_order": "none"}, "notes_on_the_results": {"notes": ["Another cut of this face gives 1.97 J/m²."]}, "run_times": {"this_property": ["The learned potential PET-OMat, first guess at the structure, which DFT may not use (2 atoms): 12 s on 4 vCPUs (AMD EPYC).", "The learned potential PET-OMat, screening and relaxations of candidate slabs, 3 runs (at most 112 atoms): from 29 s (1 face) to 53 s (7 faces) on 16 vCPUs (AMD EPYC), summing to 2.0 min.", "r²SCAN relaxation in a fixed cell (14 atoms, 108 k-points, cell with vacuum, 5 steps): 43 s on 4 vCPUs (Intel Xeon 6975P-C).", "r²SCAN relaxation in a fixed cell, 3 runs (cell with vacuum): from 11 s (10 atoms, 144 k-points, 4 steps) to 74 s (36 atoms, 45 k-points, 6 steps) on 16 vCPUs (AMD EPYC), summing to 1.8 min.", "r²SCAN single point, 3 runs (cell with vacuum): from 16 s (18 atoms, 169 k-points) to 59 s (36 atoms, 104 k-points) on 16 vCPUs, summing to 2.0 min.", "r²SCAN single point, 5 runs: from 11 s (2 atoms, 6,804 k-points) to 52 s (4 atoms, 3,848 k-points) on 4 vCPUs, summing to 2.1 min.", "Together these used 1.7 vCPU-hours.", "These runs were for 4 cuts of its faces together."]}}